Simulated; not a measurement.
{"formula": "FrNaAg2Po2", "space_group": "P-3m1", "property": "Bader charges", "method": {"name": "r²SCAN+rVV10, with Bader's analysis of the density", "program": "our DFT code", "known_error": "In our tests on over 100 crystals, our DFT code's and VASP's mean charges of an element differed by 0.01 e in the median, and by about 0.3 e at most, in perchlorates, where our DFT code's match a calculation with all the electrons."}, "notes": ["A Bader charge is not an oxidation state: in a salt it's usually smaller, and in an alloy it also counts how the atoms share the space.", "Our own script averages the atoms' charges, and gives any maximum of the density on a bond between two like atoms of a non-metal or metalloid to those atoms.", "The values leave out spin–orbit coupling.", "The remaining notes are on the crystal's structure and ground state.", "Nearly all the compounds of Fr and Po from which the hull is built are copies of like elements' compounds, so a missing competing phase is likelier than usual.", "Without spin–orbit coupling, the gap in r²SCAN+rVV10 of a compound of Pb, Bi or Po can be far wider than the real one, as it is in PbTe and Bi₂Te₃.", "With spin–orbit coupling a gap in r²SCAN+rVV10 is usually too narrow, so it needn't be nearer the real one than the gap without."], "values": {"mean_charges_e": {"Fr": 0.73, "Na": 0.83, "Ag": -0.06, "Po": -0.72}, "mean_basin_volumes_Å3": {"Fr": 46.1, "Na": 9.4, "Ag": 26.2, "Po": 44.5}}, "structure": {"cell": {"a": 4.945, "c": 9.3}, "sites": [["Fr", "1a", 0, 0, 0], ["Na", "1b", 0, 0, 0.5], ["Ag", "2d", "1/3", "2/3", 0.3625], ["Po", "2d", "1/3", "2/3", 0.7069]], "relaxed_in": "r²SCAN+rVV10", "starting_structure": "a guess, made by putting other elements into another crystal's structure, with its cell estimated from like compounds, by learned potentials and a fit to DFT's volumes"}, "ground_state": {"method": "r²SCAN+rVV10", "program": "our DFT code", "energy_above_hull_meV_per_atom": 14, "magnetic_order": "none"}, "repeats": [{"of": "Bader's analysis", "report": ["The program critic2 divided VASP's r²SCAN+rVV10 density of our DFT code's structure among the atoms by Bader's method.", "Bader charges, in e, as each element's mean: Fr +0.73, Na +0.83, Ag −0.07 and Po −0.72."]}], "run_times": {"this_property": ["Our DFT code, r²SCAN+rVV10 single point with Bader charges (6 atoms, 243 k-points): 31 s on 4 vCPUs (Intel Xeon)."]}}